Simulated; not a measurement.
{"material": "amorphous Ta₅₉Al₂₈Bi₁₃ oxide", "family": "optical oxide films and glasses", "design": {"base": "Ta", "second": "Al", "second_percent": 28, "third": "Bi", "third_percent": 13, "fourth": null, "fourth_percent": 0}, "nominal_atomic_percent": {"Al": 9.06, "Bi": 4.21, "O": 67.64, "Ta": 19.09}, "method": "The learned potential PET-MAD-S 1.6 cooled 6 melts of about 99 atoms (starting temperature 4100 to 4500 K) at 90 to 98 K/ps, with its pressure corrected to DFT's, to 45% of their starting temperature, and then to 300 K in a few ps. r²SCAN+rVV10 then relaxed each glass's atoms and volume at 0 K. Springs kept the hot anions from pairing. So fast a quench leaves more disorder than a real glass has, and the composition may really crystallise or unmix. VASP then calculated the cells in r²SCAN+rVV10 at one k-point, without spin. A cell counts as relaxed if no force is over 0.15 eV/Å. A learned potential proposes how the ions follow a strain or a field, and directions in which it slides are pinned. That can leave one cell's modulus a fifth too high. The moduli are Voigt's averages, an upper bound. Neighbours are counted within 1.32 times the cation's usual distance to its three nearest anions, and their means are over the cations. The mean bond length averages each kind of bond's median. The formation energy is from the elements' crystals and molecules, whose runs had their own cutoff and k-meshes, with no correction. The electrons' responses are plain r²SCAN's. The spectrum is of independent electrons on a finer mesh, with the empty bands raised by HSE06's shift. Tauc's line is fitted where α is 30,000 to 200,000 per cm, and no gap is given where it ends well below the cells' lowest transitions. The index is at 633 nm, from ε∞ in a finite field, with that spectrum's dispersion.", "check_against_measurements": {"summary": "Against measurements on dense films and bulk glasses of oxides and oxynitrides, this method's mean error, and its root-mean-square error in a change, were: density 1% low and 5% (45 cases); Young's modulus 18% low and 21% (29 cases); index 1% high and 3% (34 cases); dielectric constant κ 3% low and 37% (76 cases); Tauc gap 13% low and 23% (31 cases, and 1 with no value). Over amorphous materials of all sorts, they were 1% high and 2% for 50 bond lengths, and 1% high and 13% for 53 coordination numbers. No formation energy or thermal conductivity was compared.", "properties": {"density": {"bar": "met", "least_change_taken_as_resolved": "12%"}, "Young's modulus": {"bar": "missed, with an error in a change of 21% (23% among films), against a bar of 11% and 64% for predicting no change", "least_change_taken_as_resolved": "26%"}, "refractive index": {"bar": "missed, with an error in a change of 4.1% among films, against a bar of 3.5% and 19% for predicting no change", "least_change_taken_as_resolved": "7%"}, "dielectric constant κ": {"bar": "missed, with an error in a change of 37% (45% among films), against a bar of 15% and 90% for predicting no change", "least_change_taken_as_resolved": "57%"}, "Tauc gap": {"bar": "missed, with an error in a change of 23%, against a bar of 9% and 39% for predicting no change", "least_change_taken_as_resolved": "26%"}, "mean bond length": {"bar": "missed, with an error in a change of 2.7% among films, against a bar of 2% and 22% for predicting no change", "least_change_taken_as_resolved": "4%"}, "mean coordination number": {"bar": "missed, with an error in a change of 13% (15% among films), against a bar of 10% and 69% for predicting no change", "least_change_taken_as_resolved": "17%"}}}, "density_g_per_cm3": {"mean": 6.701, "standard_error": 0.13, "cells": 6}, "youngs_modulus_gpa": {"mean": 85.582, "standard_error": 4.305, "cells": 6}, "refractive_index": {"mean": 2.008, "standard_error": 0.033, "cells": 4}, "static_dielectric_constant": {"mean": 15.464, "standard_error": 1.1, "cells": 4}, "tauc_gap_ev": {"mean": 4.62, "standard_error": 0.089, "cells": 4}, "mean_coordination": {"mean": 5.234, "standard_error": 0.067, "cells": 6}, "mean_bond_length_angstrom": {"mean": 1.968, "standard_error": 0.008, "cells": 6}, "formation_energy_ev_per_atom": {"mean": -2.891, "standard_error": 0.012, "cells": 6}, "reuss_lower_bound_on_youngs_modulus_gpa": 76.643, "neighbours": {"Al": {"O": {"number": 4.389, "median_distance_angstrom": 1.789}}, "Bi": {"O": {"number": 5.44, "median_distance_angstrom": 2.311}}, "O": {"Al": {"number": 0.591, "median_distance_angstrom": 1.789}, "Bi": {"number": 0.339, "median_distance_angstrom": 2.311}, "Ta": {"number": 1.576, "median_distance_angstrom": 1.962}}, "Ta": {"O": {"number": 5.593, "median_distance_angstrom": 1.962}}}, "spectrum": {"note": "Near and below the gap it includes the defect states that so fast a quench leaves.", "photon_energy_ev": [3.6, 4.1, 4.6, 5.1, 5.6, 6.1, 6.6, 7.1, 7.6], "epsilon_2": [0.0, 0.002, 0.075, 0.432, 1.686, 3.438, 4.579, 5.008, 4.902]}, "notes_on_the_results": {"remarks": ["HSE06's highest filled and lowest empty levels at Γ, which may be a defect's, lie 4.51, 4.73, 4.30, 4.20 eV apart in the cells. It puts the six levels on each side of the gap 1.02 eV further apart, on average, than r²SCAN does.", "Tauc's line is fitted to the cells' mean r²SCAN spectrum of independent electrons, raised by that much, where α is 30,000 to 200,000 cm⁻¹. α first reaches 10,000 cm⁻¹ at 4.70 eV and 100,000 cm⁻¹ at 5.40 eV.", "The cells' own indices are 1.912, 2.013, 2.061, 2.044, and those cells' mean density is 6.682 g/cm³."]}, "run_times": ["melt and quench on the learned potential PET-MAD-S 1.6 (with VASP's single points, to correct its pressure), 6 runs (98 to 99 atoms): 3,239 to 3,621 s each on 4 vCPUs (Intel Xeon).", "r²SCAN+rVV10 relaxation in VASP, 6 runs (98 to 99 atoms): 414 to 1,096 s each on 16 vCPUs (AMD EPYC, Intel Xeon).", "r²SCAN response to a field in VASP, 4 runs (99 atoms): 1,147 to 2,646 s each on 16 vCPUs (AMD EPYC, Intel Xeon).", "r²SCAN response to a field in VASP (again, by damped steps, as the Born charges had missed their sum rule), 4 runs (99 atoms): 1,669 to 3,709 s each on 16 vCPUs (AMD EPYC, Intel Xeon).", "r²SCAN+rVV10 force constants in VASP, 4 runs (99 atoms): 473 to 746 s each on 16 vCPUs (AMD EPYC, Intel Xeon).", "r²SCAN+rVV10 elastic constants in VASP, 6 runs (98 to 99 atoms): 719 to 1,273 s each on 16 vCPUs (AMD EPYC, Intel Xeon).", "HSE06 levels in VASP, 4 runs (99 atoms): 192 to 308 s each on 16 vCPUs (AMD EPYC, Intel Xeon).", "r²SCAN optical spectrum in VASP, 4 runs (99 atoms): 426 to 848 s each on 16 vCPUs (AMD EPYC, Intel Xeon)."]}